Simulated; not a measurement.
{"formula": "BaBi4Ti4O15", "space_group": "I4/mmm", "property": "refractive index and optical absorption", "method": {"name": "r²SCAN by independent particles, moved to HSE06's gap, without excitons, local fields, phonons or spin–orbit coupling", "program": "dft", "known_error": "In our tests on 54 crystals with direct gaps over 1.2 eV, it missed the refractive index measured below the gap by 3% on average, while Abbe numbers were about a quarter too high, and absorption near the edge was often only half the measured."}, "notes": ["If p, d or f levels of Bi form a band edge, spin–orbit coupling mixes them, which can brighten a weak or forbidden transition, though not one that parity forbids.", "The onsets share the error of HSE06's gap. In our tests on 25 oxides of early transition metals to which it gave 2 to 4 eV, HSE06 missed the measured gap, mostly an edge of absorption, by 0.4 eV on average, and was usually too wide.", "Coordinates of k are in the reciprocal axes of the conventional cell.", "The remaining notes are on the crystal's structure and ground state.", "With spin–orbit coupling a gap in r²SCAN is usually too narrow, so it needn't be nearer the real one than the gap without."], "caution": "Some of these results are doubtful; see the notes after them.", "values": {"refractive_index_at_long_wavelengths": 2.46, "electronic_permittivity": 6.03, "refractive_index_at_589_nm": 2.56, "refractive_index_at_589_nm_by_polarisation": {"across c": 2.57, "along c": 2.53}, "birefringence_at_long_wavelengths": 0.034, "birefringence_at_589_nm": 0.041, "abbe_number": 19, "onset_of_direct_absorption_at_1_per_μm_eV": 3.78, "onset_above_band_gap_eV": 0.71, "onset_of_direct_absorption_at_10_per_μm_eV": 4.4, "direct_absorption_at_589_nm_per_μm": 0, "efficiency_of_an_ideal_solar_cell_0.5_μm_thick_by_direct_absorption_percent": 0.3}, "structure": {"cell": {"a": 3.866, "c": 40.35}, "sites": [["Ba", "2a", 0, 0, 0], ["Bi", "4e", 0, 0, 0.1038], ["Bi", "4e", 0, 0, 0.2192], ["Ti", "4e", 0, 0, 0.3477], ["Ti", "4e", 0, 0, 0.449], ["O", "2b", 0, 0, 0.5], ["O", "4d", 0, 0.5, 0.25], ["O", "4e", 0, 0, 0.3038], ["O", "4e", 0, 0, 0.4017], ["O", "8g", 0, 0.5, 0.0515], ["O", "8g", 0, 0.5, 0.1429]], "relaxed_in": "r²SCAN", "starting_structure": "a calculated one from the Alexandria database"}, "ground_state": {"method": "r²SCAN", "program": "dft", "energy_above_hull_meV_per_atom": 54, "magnetic_order": "none"}, "notes_on_the_results": {"notes": ["Every transition is moved up by 0.96 eV, which makes the least direct gap 3.51 eV, as in HSE06. The band gap in HSE06 is 3.07 eV, and without phonons nothing is absorbed between the two.", "The transition across r²SCAN's least direct gap, at the zone-boundary point k = (0, 0, 1), is forbidden or nearly so: its Kane energy 2|p|²/m is under 0.01 eV. The first transition at that point whose mean Kane energy is 1 eV or more lies 0.27 eV higher.", "The polarisations' onsets lie close together: their spread, from where one reaches 1 per μm to where all do, is 0.01 eV.", "Up to 11 eV, the mean ε₂, smoothed by 0.1 eV, has peaks of 11 at 5.9 eV and 9.5 at 6.9 eV.", "Sunlight (AM1.5G) offers 1.5 mA/cm² above the band gap of 3.07 eV, of which a film 500 nm thick on a mirror, with no reflection at its front, absorbs 0.1 by direct transitions. With only the radiative loss of a perfect absorber with that gap, a film's efficiency would be 0.3%. With so indirect a gap a real film also absorbs with a phonon's help, as silicon does, and could be far more efficient.", "Spin–orbit coupling, which is left out, narrows the least direct gap by 0.51 eV, and may move the onsets by as much. A solar cell's efficiency could be far from this one.", "The remaining notes are on the crystal's structure and ground state.", "Without spin–orbit coupling, a wide gap in r²SCAN of an oxide of Bi is typically within about 10% of the measured edge of absorption."]}, "run_times": {"this_property": ["HSE06 single point with band energies (24 atoms, 49 k-points, bands at 4 k-points): 28 s on 16 vCPUs (AMD EPYC).", "r²SCAN single point with independent-particle optics (24 atoms, 49 k-points, 197 bands, k·p interpolation between the k-points): 1.8 min on 4 vCPUs (AMD EPYC).", "r²SCAN single point with independent-particle optics (24 atoms, 49 k-points, 1 k-point for the optics, 62 empty bands): 31 s on 4 vCPUs (AMD EPYC).", "Together these used 17 vCPU-minutes."]}}